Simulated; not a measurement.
{"formula": "FeCo4Al5", "space_group": "P4/mmm", "property": "phonon-limited electrical resistivity", "method": {"name": "An attempt at harmonic phonons and their coupling to each spin's electrons by linear response in PBEsol, without spin–orbit coupling", "program": "dft", "known_error": "It leaves out magnons and disorder of the spins, and in our tests it gave 0.24 to 0.79 times the measured resistivities of seven magnets that are ordered at 300 K, and Fe's current a polarisation of 21%, against 77% measured in a film (arXiv:2412.20531)."}, "notes": ["It's in PBEsol since we don't run r²SCAN's linear response on magnets.", "The remaining notes are on the crystal's structure and ground state.", "r²SCAN puts the magnetic metals Cr, Fe and Co too low in energy beside many of their compounds, so one that has been made can seem unstable, most of all where that element is among its competing phases.", "r²SCAN can give a metal moments that are too large, or that the real one lacks, and can choose the wrong order."], "structure": {"cell": {"a": 2.799, "c": 14.821}, "sites": [["Fe", "1a", 0, 0, 0], ["Co", "2g", 0, 0, 0.2074], ["Co", "2g", 0, 0, 0.4026], ["Al", "1d", 0.5, 0.5, 0.5], ["Al", "2h", 0.5, 0.5, 0.1091], ["Al", "2h", 0.5, 0.5, 0.3045]], "relaxed_in": "r²SCAN", "starting_structure": "a calculated one from the Open Quantum Materials Database"}, "values": {"resistivity_300K_microohm_cm": null}, "ground_state": {"method": "r²SCAN", "program": "dft", "energy_above_hull_meV_per_atom": 7, "magnetic_order": "antiferromagnetic"}, "notes_on_the_results": {"notes": ["No value is given. PBEsol loses its moments, so the response would be of another state than the ground state's. Either state may be the real one."]}, "run_times": {"this_property": ["PBEsol single point, 2 runs (20 atoms): 16 s (36 k-points, spin-polarised) and 40 s (392 k-points) on 4 vCPUs (Intel Xeon).", "PBEsol single point (20 atoms, 392 k-points, spin-polarised): 9 s on 16 vCPUs (AMD EPYC).", "PBEsol relaxation (20 atoms, 196 k-points, spin-polarised, 8 steps): 17 s on 16 vCPUs (AMD EPYC).", "Together these used 11 vCPU-minutes."]}}